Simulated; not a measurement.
{"material": "amorphous Al₃₇Ta₃₂Si₃₁ oxide", "family": "silicate, aluminate and oxynitride glasses", "design": {"Al": 37, "Mg": 0, "Sr": 0, "La": 0, "Y": 0, "Sc": 0, "Ta": 32, "Ti": 0, "nitrogen": 0}, "nominal_atomic_percent": {"Al": 12.44, "Ta": 10.76, "Si": 10.42, "O": 66.39}, "method": "A learned potential (a NEP fitted to r²SCAN) cooled 16 melts of about 400 atoms from 3478 K at 7 K/ps in LAMMPS. Anions were kept from pairing in the melts, and any percentage of N in the name is of the anions. The densities and neighbours are the potential's, at 300 K, over the 16 that stayed amorphous. The mean coordination counts the anions around a cation, which lie within 2.4 Å of Al, 2.1 Å of Si and 2.6 Å of Ta. The neighbours are counted in the same way. The rest are means over small cells, which the potential quenched faster. r²SCAN in the DFT code relaxed the atoms without spin, in a cell whose volume the potential had set, and HSE06 was run on the result. A gap lies between a cell's highest filled and lowest empty levels at Γ, so tail and defect states count. The formation energy is from the elements' crystals and O₂ and N₂ molecules, with no correction. The quench is many orders of magnitude faster than any real melt's, and the glass has no hydrogen or pores, so a deposited film may be denser or lighter. This composition may crystallise or unmix when it is really melted.", "check_against_measurements": {"summary": "This method's density was compared with 56 measurements on bulk silicate, aluminate and oxynitride glasses, of which 23 were new after the potential's last refit. It was 4% low on average and 11% low at worst, in the only glass with Ta, and a change between two glasses was off by 3.7% (root mean square). Only one glass had Ti, and every one with nitrogen also had Mg, Sr, Sc, Y or La. The number density is the same quantity over the known mean mass, so it has the same errors. No deposited film was compared, and nor was any gap, formation energy or coordination number.", "properties": {"density": {"bar": "met", "least_change_taken_as_resolved": "8%"}, "number density": {"bar": "met", "least_change_taken_as_resolved": "8%"}}}, "density_g_per_cm3": {"mean": 4.054, "standard_error": 0.033}, "atoms_per_nm3": {"mean": 67.136, "standard_error": 0.542}, "mean_coordination": {"mean": 4.446, "standard_error": 0.015}, "formation_energy_ev_per_atom": {"mean": -2.98, "standard_error": 0.006}, "r2scan_gap_ev": {"mean": 3.659, "standard_error": 0.109}, "hse06_gap_ev": {"mean": 4.793, "standard_error": 0.099}, "each_glass_density_g_per_cm3": [3.901, 4.128, 3.938, 4.105, 3.902, 4.229, 3.968, 3.889, 4.296, 3.919, 4.216, 4.168, 4.049, 4.06, 4.122, 3.98], "neighbours": {"Al": {"O": {"number": 4.204, "distance_angstrom": 1.793}}, "Si": {"O": {"number": 4.003, "distance_angstrom": 1.629}}, "Ta": {"O": {"number": 5.154, "distance_angstrom": 1.965}}}, "small_cells": {"asked": 6, "relaxed": 6, "with_hse06": 6, "whose_relaxation_ended_early": 0, "with_crystalline_order": 0}, "run_times": ["a learned potential's quench at 7 K/ps in LAMMPS, 4 melts to a run, 4 runs (399 to 401 atoms): 4,457 to 4,915 s each on 4 vCPUs (AMD EPYC).", "a learned potential's quench of 6 small cells in LAMMPS (77 atoms): 171 s on 4 vCPUs (AMD EPYC).", "r²SCAN relaxation, 6 runs (77 to 80 atoms): 36 to 76 s each on 16 vCPUs (AMD EPYC).", "r²SCAN single point, 6 runs (77 to 80 atoms): 6 to 15 s each on 16 vCPUs (AMD EPYC, Intel Xeon).", "HSE06 single point, 6 runs (77 to 80 atoms): 20 to 32 s each on 16 vCPUs (AMD EPYC, Intel Xeon)."]}